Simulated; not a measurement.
{"formula": "KAuZrS3", "space_group": "P2_1/m", "property": "Bader charges", "method": {"name": "r²SCAN, with Bader's analysis of the density", "program": "our DFT code", "known_error": "In our tests on over 100 crystals, our DFT code's and VASP's mean charges of an element differed by 0.01 e in the median, and by about 0.3 e at most, in perchlorates, where our DFT code's match a calculation with all the electrons."}, "notes": ["Sites are numbered by element in the order of the structure's list, and are given only where an element's atoms differ by 0.05 e or more.", "A Bader charge is not an oxidation state: in a salt it's usually smaller, and in an alloy it also counts how the atoms share the space.", "Our own script averages the atoms' charges, and gives any maximum of the density on a bond between two like atoms of a non-metal or metalloid to those atoms.", "The values leave out spin–orbit coupling."], "caution": "The crystal's structure or ground state is in some doubt; see the notes after the results.", "values": {"mean_charges_e": {"K": 0.84, "Au": 0.05, "Zr": 2.2, "S": -1.03}, "charges_of_unlike_sites_e": {"S1": -1.17, "S2": -1.21, "S3": -0.7}, "mean_basin_volumes_Å3": {"K": 21.2, "Au": 21.9, "Zr": 12.5, "S": 29.2}}, "structure": {"cell": {"a": 8.468, "b": 3.735, "c": 9.56, "beta": 108.76}, "sites": [["K", "2e", 0.2127, 0.25, 0.2335], ["Au", "2e", 0.116, 0.25, 0.541], ["Zr", "2e", 0.6793, 0.25, 0.1562], ["S", "2e", 0.1235, 0.25, 0.8607], ["S", "2e", 0.5455, 0.25, 0.8689], ["S", "2e", 0.6917, 0.25, 0.4271]], "relaxed_in": "r²SCAN", "starting_structure": "a calculated one from the Alexandria database"}, "ground_state": {"method": "r²SCAN", "program": "our DFT code", "energy_above_hull_meV_per_atom": 21, "magnetic_order": "none"}, "notes_on_the_results": {"notes": ["The remaining notes are on the crystal's structure and ground state.", "In r²SCAN, a gap as narrow as this crystal's is often half the real one, or less."]}, "run_times": {"this_property": ["Our DFT code, r²SCAN single point with Bader charges (12 atoms, 140 k-points): 33 s on 4 vCPUs (Intel Xeon)."]}}